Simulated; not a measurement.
{"formula": "SrAl2Si2", "space_group": "P-3m1", "property": "surface energy and work function", "of": {"face": "(0 0 0 1)", "termination": "Al, with Si at 0.73 Å beneath it as cut"}, "method": {"name": "r²SCAN on a slab", "program": "dft", "known_error": "In our r²SCAN tests, work functions were 0.2 eV too low on average and up to 0.7 (37 faces of 16 crystals), and five elements' mean surface energies within 21% of measurement; compounds' are untested."}, "notes": ["Those differ slightly, which adds to the error of any difference between the runs, and can by itself fail a check.", "The surface stress is rough: in our test on one face of a metal, it went from 0.8 to 1.9 N/m with the mesh and the thickness.", "The cut breaks 13.1 Al–Si (2.58 Å) bonds per nm², besides 19.7 Al–Al (3.05 Å) contacts, for the two new faces together.", "The slab is bare and stoichiometric. A learned potential (PET-OMat) chose its cut and starting positions, from which r²SCAN relaxed it. A reconstruction may have been missed, and no other thickness was tried."], "caution": "The crystal's structure or ground state is in some doubt; see the notes after the results.", "values": {"surface_energy_J_per_m2": 0.89, "work_function_eV": 4.44, "tensile_surface_stress_averaged_over_directions_N_per_m": 0.1, "outer_atoms_move_out_from_slab_middle_A": {"Al": -0.19}}, "structure": {"cell": {"a": 4.191, "c": 7.443}, "sites": [["Sr", "1a", 0, 0, 0], ["Al", "2d", "1/3", "2/3", 0.3755], ["Si", "2d", "1/3", "2/3", 0.7226]], "relaxed_in": "r²SCAN", "starting_structure": "a calculated one from the Materials Project", "slab": {"atoms": 10, "thickness_A": 14.9, "surface_cell": {"a": 4.19, "b": 4.19, "gamma": 120.0}}}, "ground_state": {"method": "r²SCAN", "program": "dft", "energy_above_hull_meV_per_atom": 0, "magnetic_order": "none"}, "notes_on_the_results": {"notes": ["Another cut of this face gives 1.05 J/m².", "The remaining notes are on the crystal's structure and ground state.", "Learned potentials relaxed some other structures of this formula and put them higher, and DFT didn't calculate them, so one may still be lower."]}, "run_times": {"this_property": ["The learned potential PET-OMat, first guess at the structure, which DFT may not use (5 atoms): 7 s on 4 vCPUs (AMD EPYC).", "The learned potential PET-OMat, screening and relaxations of candidate slabs, 3 runs (at most 112 atoms): from 23 s (1 face) to 2.4 min (12 faces) on 16 vCPUs (Intel Xeon), summing to 3.3 min.", "r²SCAN relaxation in a fixed cell, 5 runs (cell with vacuum): from 7 s (10 atoms, 81 k-points, 4 steps) to 36 s (25 atoms, 45 k-points, 5 steps) on 16 vCPUs (AMD EPYC), summing to 2.0 min.", "r²SCAN single point, 5 runs: from 22 s (10 atoms, 1,008 k-points) to 50 s (25 atoms, 91 k-points, cell with vacuum) on 16 vCPUs, summing to 2.9 min.", "r²SCAN single point, 4 runs: from 14 s (5 atoms, 1,521 k-points) to 57 s (5 atoms, 1,872 k-points) on 4 vCPUs (AMD EPYC), summing to 2.3 min.", "r²SCAN single point (20 atoms, 104 k-points, cell with vacuum): 27 s on 16 vCPUs (AMD EPYC).", "Together these used 2.5 vCPU-hours.", "These runs were for 5 cuts of its faces together."]}}